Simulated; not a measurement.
{"formula": "Cs3EuF7", "space_group": "Cm", "property": "Bader charges", "method": {"name": "r²SCAN, with Bader's analysis of the density", "program": "our DFT code", "known_error": "In our tests on over 100 crystals, our DFT code's and VASP's mean charges of an element differed by 0.01 e in the median, and by about 0.3 e at most, in perchlorates, where our DFT code's match a calculation with all the electrons."}, "notes": ["Sites are numbered by element in the order of the structure's list, and are given only where an element's atoms differ by 0.05 e or more.", "A Bader charge is not an oxidation state: in a salt it's usually smaller, and in an alloy it also counts how the atoms share the space.", "Our own script averages the atoms' charges, and gives any maximum of the density on a bond between two like atoms of a non-metal or metalloid to those atoms.", "The remaining notes are on the crystal's structure and ground state.", "r²SCAN puts Eu's filled 4f levels too high, which narrows the gap of a compound of divalent Eu or closes it, and its volume can be 5% too small. It also binds trivalent Eu too weakly, by about 0.6 eV for each Eu atom beyond its usual error, in our test against measurement.", "Beside the open 4f shell of trivalent Ce, Eu or Yb, the gap in r²SCAN usually opens at the 4f levels, and was 4 to 8 times too narrow in our tests on five oxides.", "r²SCAN can choose the wrong magnetic order, or give one to a crystal that really has none."], "caution": "The crystal's structure or ground state is in some doubt; see the notes after the results.", "structure": {"cell": {"a": 9.455, "b": 8.89, "c": 7.676, "beta": 125.14}, "sites": [["Cs", "2a", 0, 0, 0], ["Cs", "4b", 0.0059, 0.2617, 0.4939], ["Eu", "2a", 0.5439, 0, 0.0235], ["F", "2a", 0.3725, 0, 0.1318], ["F", "2a", 0.6293, 0, 0.8056], ["F", "2a", 0.8391, 0, 0.2296], ["F", "4b", 0.1323, 0.2992, 0.2266], ["F", "4b", 0.3838, 0.1729, 0.7887]], "relaxed_in": "r²SCAN", "starting_structure": "a guess, made by putting other elements into another crystal's structure, and relaxing or resizing it with learned potentials"}, "values": {"mean_charges_e": {"Cs": 0.93, "Eu": 2.45, "F": -0.75}, "charges_of_unlike_sites_e": {"F1": -0.76, "F2": -0.78, "F3": -0.79, "F4": -0.73, "F5": -0.73}, "mean_basin_volumes_Å3": {"Cs": 36.4, "Eu": 13.8, "F": 17.1}}, "ground_state": {"method": "r²SCAN", "program": "our DFT code", "energy_above_hull_meV_per_atom": 5, "magnetic_order": "ferromagnetic", "kind_of_order_is_decided_in_this_method": false}, "notes_on_the_results": {"notes": ["The basins leave out 8% of the cell, where the density is under 0.001 electrons per bohr³.", "The remaining notes are on the crystal's structure and ground state.", "Its Eu has a moment of about 6 μB, which marks it as trivalent, or nearly so. The real trivalent ion has no moment in its ground state, since its orbital moment, which is left out here, cancels its spin. r²SCAN also puts its one empty majority-spin 4f level at or just above the Fermi level, which closes any real gap or makes it far too narrow.", "The magnetic order is undecided, since the lowest states are too close to rank with confidence."]}, "run_times": {"this_property": ["Our DFT code, r²SCAN single point with Bader charges (11 atoms, 144 k-points, spin-polarised): 44 s on 16 vCPUs (Intel Xeon)."]}}